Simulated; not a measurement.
{"formula": "TbBe13", "space_group": "Fm-3c", "property": "Bader charges", "method": {"name": "r²SCAN, with Bader's analysis of the density", "program": "our DFT code", "known_error": "In our tests on ten compounds of lanthanides with 4f in the core, our DFT code's charge on the lanthanide was 0.03 to 0.08 e higher than VASP's, and no other element's differed by more."}, "notes": ["Sites are numbered by element in the order of the structure's list, and are given only where an element's atoms differ by 0.05 e or more.", "A Bader charge is not an oxidation state: in a salt it's usually smaller, and in an alloy it also counts how the atoms share the space.", "Our own script averages the atoms' charges, and gives any maximum of the density on a bond between two like atoms of a non-metal or metalloid to those atoms.", "Electrons between the atoms, as in an electride, count as an atom's unless the density has a maximum there.", "The remaining notes are on the crystal's structure and ground state.", "Tb is calculated as trivalent, with its 4f electrons held in the core, so their moment and levels are left out. Its PAW file is pslibrary's, regenerated with an added f projector that was set by agreement with VASP."], "structure": {"cell": {"a": 10.195}, "sites": [["Tb", "8a", 0.25, 0.25, 0.25], ["Be", "8b", 0, 0, 0], ["Be", "96i", 0, 0.1138, 0.1764]], "relaxed_in": "r²SCAN", "starting_structure": "a calculated one from the Materials Project"}, "values": {"mean_charges_e": {"Tb": 1.47, "Be": -0.11}, "charges_of_unlike_sites_e": {"Be1": -7.64, "Be2": 0.51}, "mean_basin_volumes_Å3": {"Tb": 16.1, "Be": 9.0}}, "ground_state": {"method": "r²SCAN", "program": "our DFT code", "energy_above_hull_meV_per_atom": 0, "magnetic_order_without_4f_moments": "none"}, "run_times": {"this_property": ["Our DFT code, r²SCAN single point with Bader charges (28 atoms, 7×7×7 k-mesh): 11 min on 4 vCPUs (AMD EPYC)."]}}